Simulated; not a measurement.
{"formula": "MoMnSb", "space_group": "F-43m", "property": "Bader charges", "method": {"name": "r²SCAN, with Bader's analysis of the density", "program": "our DFT code", "known_error": "In our tests on over 100 crystals, our DFT code's and VASP's mean charges of an element differed by 0.01 e in the median, and by about 0.3 e at most, in perchlorates, where our DFT code's match a calculation with all the electrons."}, "notes": ["A Bader charge is not an oxidation state: in a salt it's usually smaller, and in an alloy it also counts how the atoms share the space.", "Our own script averages the atoms' charges, and gives any maximum of the density on a bond between two like atoms of a non-metal or metalloid to those atoms.", "Electrons between the atoms, as in an electride, count as an atom's unless the density has a maximum there.", "The values leave out spin–orbit coupling.", "The remaining notes are on the crystal's structure and ground state.", "r²SCAN can give a metal moments that are too large, or that the real one lacks, and can choose the wrong order."], "caution": "The crystal's structure or ground state is in some doubt; see the notes after the results.", "values": {"mean_charges_e": {"Mo": 0.48, "Mn": -0.19, "Sb": -0.29}, "mean_basin_volumes_Å3": {"Mo": 16.7, "Mn": 12.5, "Sb": 21.6}}, "structure": {"cell": {"a": 5.877}, "sites": [["Mo", "4a", 0, 0, 0], ["Mn", "4c", 0.25, 0.25, 0.25], ["Sb", "4b", 0.5, 0.5, 0.5]], "relaxed_in": "r²SCAN", "starting_structure": "a calculated one from the Open Quantum Materials Database"}, "ground_state": {"method": "r²SCAN", "program": "our DFT code", "energy_above_hull_meV_per_atom": 286, "magnetic_order": "antiferromagnetic", "kind_of_order_is_decided_in_this_method": false}, "notes_on_the_results": {"notes": ["The remaining notes are on the crystal's structure and ground state.", "The magnetic order is undecided, since the lowest states are too close to rank with confidence."]}, "run_times": {"this_property": ["Our DFT code, r²SCAN single point with Bader charges (6 atoms, 864 k-points, spin-polarised): 2.4 min on 4 vCPUs (AMD EPYC)."]}}